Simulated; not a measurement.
{"formula": "GaAlAs2", "space_group": "I-42d", "property": "point defect", "of": {"defect": "Tm on Ga's site"}, "method": {"name": "HSE06 supercell at one k-point, with the atoms held where r²SCAN left them after a search in PBEsol, and corrected for its size, with the 4f electrons of Tm held in the core, as many as Tm³⁺ has", "program": "VASP 6.6.1, with our DFT code for the band gap and the permittivities, and pydefect 0.10.1 for the correction", "known_error": "This sort of defect wasn't checked systematically, but donors' levels deeper than 0.1 eV were 0.3 eV from measured ones on average, and anion vacancies' 0.5 eV; any level at which the 4f shell of Tm gains or loses an electron is missing, and so is any charge that needs one."}, "notes": ["The 4f electrons of Tm are held in the core, so any band edge, level or trapping that they would bring is left out.", "An electron that might trap itself beside it wasn't sought. Only the nearest neighbours are listed, so longer bonds may be left out.", "The remaining notes are on the crystal's structure and ground state.", "The gap in r²SCAN is typically 20 to 30% too narrow, by our tests."], "caution": "Some of these results are doubtful; see the notes after them.", "values": {"host_band_gap_eV": 2.08, "stable_charges": [0], "transition_levels": []}, "structure": {"cell": {"a": 5.672, "c": 11.349}, "sites": [["Ga", "4a", 0, 0, 0], ["Al", "4b", 0, 0, 0.5], ["As", "8d", 0.2501, 0.25, 0.125]], "relaxed_in": "r²SCAN", "starting_structure": "a calculated one from the Alexandria database"}, "ground_state": {"method": "r²SCAN", "program": "our DFT code", "energy_above_hull_meV_per_atom": 4, "magnetic_order": "none"}, "notes_on_the_results": {"notes": ["Charges from +2 to −2 were calculated, in a supercell of 48 atoms whose images lie 10.6 Å apart. There, at one mean-value k-point, away from Γ, VASP relaxed 15 defect structures with PBEsol, and then, with r²SCAN, the best at each charge that the defect held. A relaxation stops, often at its first step in the second functional, once it is predicted to gain under 4 meV more in the first or 8 meV in the second, and that gain is counted. One that runs out of steps may have up to 50 meV left. The size correction (after Kumagai and Oba) uses a static permittivity of 11.7.", "VASP then ran HSE06 on two of the defect's structures and on the perfect cell, with the atoms held. Those are the states that were stable in r²SCAN or might become so, and the hybrid hasn't tested any other charge. The valence-band top is the perfect cell's highest level, moved by r²SCAN's step from its k-point to the true top, and the gap of 2.1 eV is HSE06's by our DFT code.", "The defect is neutral at every Fermi level, with no level found in the gap. No positive state was found to be stable in the gap (though the crossing (+1/0) lies only 0.35 eV inside the valence band). No negative state was found to be stable in the gap.", "Counting from the valence-band top, the study from r²SCAN's energies, in the same gap, has no level in the gap.", "At a charge of 0, it has 4 As at 2.68 Å, where Ga had 4 As at 2.46 Å.", "Another form of this crystal is 1 meV per atom lower, so this one may be unstable to a distortion that this supercell can't hold."]}, "run_times": {"this_property": ["Our DFT code, r²SCAN single point (8 atoms, 75 k-points): 6 s on 4 vCPUs (AMD EPYC).", "Our DFT code, HSE06 single point with band energies (8 atoms, 75 k-points, bands at 3 k-points): 44 s on 16 vCPUs (AMD EPYC).", "Our DFT code, r²SCAN single point with band energies (8 atoms, 5×5×5 k-mesh, bands at 4 k-points): 7 s on 4 vCPUs (AMD EPYC).", "Our DFT code, r²SCAN DFPT Γ-point phonons, permittivity and Born charges with their ground state (8 atoms, 75 k-points, 7×7×7 k-mesh for the density and further k-points of its own for the field's response): 45 s on 16 vCPUs (AMD EPYC).", "pydefect, finite-size charge corrections, 15 runs: 2 to 3 s each on 4 vCPUs (AMD EPYC), summing to 31 s.", "Its runs, timed or not, include those on the perfect crystal, and the semilocal search for the defect's structures."]}}